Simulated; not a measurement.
{"formula": "Na2B12H12", "space_group": "P2_1/c", "property": "electric field gradients and quadrupole couplings", "method": {"name": "r²SCAN", "program": "dft", "known_error": "In our tests on 74 crystals, 83 quadrupole couplings of various elements lay typically 10% from the measured ones, and within 25% four times in five, though small ones can be far off."}, "notes": ["The gradients are for atoms at rest. Vzz is the tensor's principal value of largest size. A coupling is the size of eQVzz/h, for the isotope's tabulated quadrupole moment Q (Stone, IAEA, INDC(NDS)-0833, 2021). A site's number counts its element's sites in the structure's order.", "Our tests had no ²H.", "The remaining notes are on the crystal's structure and ground state.", "The gap in r²SCAN is typically 20 to 30% too narrow, by our tests."], "caution": "The crystal's structure or ground state is in some doubt; see the notes after the results.", "values": {"sites": {"Na": {"Vzz_1e21_V_per_m2": 0.57, "asymmetry": 0.19, "isotope": "23Na", "quadrupole_coupling_size_MHz": 1.43, "highest_NQR_line_MHz": 0.722}, "B1": {"Vzz_1e21_V_per_m2": -0.65, "asymmetry": 0.12, "Vzz_axis": "towards a neighbouring H", "isotope": "11B", "quadrupole_coupling_size_MHz": 0.639, "highest_NQR_line_MHz": 0.32}, "B2": {"Vzz_1e21_V_per_m2": -0.76, "asymmetry": 0.05, "Vzz_axis": "towards a neighbouring H", "isotope": "11B", "quadrupole_coupling_size_MHz": 0.751, "highest_NQR_line_MHz": 0.375}, "B3": {"Vzz_1e21_V_per_m2": -0.79, "asymmetry": 0.07, "Vzz_axis": "towards a neighbouring H", "isotope": "11B", "quadrupole_coupling_size_MHz": 0.771, "highest_NQR_line_MHz": 0.386}, "B4": {"Vzz_1e21_V_per_m2": -0.75, "asymmetry": 0.12, "Vzz_axis": "towards a neighbouring H", "isotope": "11B", "quadrupole_coupling_size_MHz": 0.735, "highest_NQR_line_MHz": 0.368}, "B5": {"Vzz_1e21_V_per_m2": -0.78, "asymmetry": 0.14, "Vzz_axis": "towards a neighbouring H", "isotope": "11B", "quadrupole_coupling_size_MHz": 0.769, "highest_NQR_line_MHz": 0.386}, "B6": {"Vzz_1e21_V_per_m2": -0.74, "asymmetry": 0.05, "Vzz_axis": "towards a neighbouring H", "isotope": "11B", "quadrupole_coupling_size_MHz": 0.73, "highest_NQR_line_MHz": 0.365}, "H1": {"Vzz_1e21_V_per_m2": 1.9, "asymmetry": 0.06, "isotope": "2H", "quadrupole_coupling_size_MHz": 0.132, "highest_NQR_line_MHz": 0.101}, "H2": {"Vzz_1e21_V_per_m2": 1.98, "asymmetry": 0.08, "isotope": "2H", "quadrupole_coupling_size_MHz": 0.137, "highest_NQR_line_MHz": 0.105}, "H3": {"Vzz_1e21_V_per_m2": 1.99, "asymmetry": 0.06, "isotope": "2H", "quadrupole_coupling_size_MHz": 0.137, "highest_NQR_line_MHz": 0.105}, "H4": {"Vzz_1e21_V_per_m2": 1.94, "asymmetry": 0.05, "isotope": "2H", "quadrupole_coupling_size_MHz": 0.134, "highest_NQR_line_MHz": 0.102}, "H5": {"Vzz_1e21_V_per_m2": 1.94, "asymmetry": 0.07, "isotope": "2H", "quadrupole_coupling_size_MHz": 0.134, "highest_NQR_line_MHz": 0.103}, "H6": {"Vzz_1e21_V_per_m2": 1.97, "asymmetry": 0.08, "isotope": "2H", "quadrupole_coupling_size_MHz": 0.136, "highest_NQR_line_MHz": 0.105}}}, "structure": {"cell": {"a": 7.05, "b": 10.478, "c": 9.389, "beta": 132.5}, "sites": [["Na", "4e", 0.1167, 0.1852, 0.4761], ["B", "4e", 0.2098, 0.0278, 0.7799], ["B", "4e", 0.2716, 0.0604, 0.9928], ["B", "4e", 0.2606, 0.6001, 0.4265], ["B", "4e", 0.4196, 0.1546, 0.933], ["B", "4e", 0.4005, 0.6051, 0.3249], ["B", "4e", 0.5012, 0.5515, 0.6712], ["H", "4e", 0.0008, 0.0478, 0.6244], ["H", "4e", 0.1071, 0.0993, 0.9871], ["H", "4e", 0.0906, 0.671, 0.3737], ["H", "4e", 0.3649, 0.2357, 0.3852], ["H", "4e", 0.3319, 0.6793, 0.2011], ["H", "4e", 0.4959, 0.5861, 0.79]], "relaxed_in": "r²SCAN", "starting_structure": "a measured one from the Crystallography Open Database"}, "ground_state": {"method": "r²SCAN", "program": "dft", "energy_above_hull_meV_per_atom": 0, "magnetic_order": "none"}, "notes_on_the_results": {"notes": ["By Löwdin's projections, B2's p orbital along the axis of Vzz holds 0.95 electrons, and the two across it 0.74 each on average; B3's p orbital along the axis of Vzz holds 0.96 electrons, and the two across it 0.74 each on average; B5's p orbital along the axis of Vzz holds 0.96 electrons, and the two across it 0.75 each on average. These counts move charge from anions to cations, so they compare only between sites with like neighbours, and to about 0.03 electron. In our tests such counts followed large changes of a gradient, but not always those of about 10%.", "The remaining notes are on the crystal's structure and ground state.", "Learned potentials relaxed some other structures of this formula and put them higher, and DFT didn't calculate them, so one may still be lower."]}, "run_times": {"this_property": ["r²SCAN single point with electric field gradients (52 atoms, 72 k-points): 8 s on 16 vCPUs (AMD EPYC).", "r²SCAN single point (52 atoms, 72 k-points): 18 s on 16 vCPUs (AMD EPYC).", "Together these used 6.9 vCPU-minutes."]}}